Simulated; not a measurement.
{"formula": "Rb4Sc3UTe8", "space_group": "R-3m", "property": "refractive index and optical absorption", "method": {"name": "r²SCAN+rVV10 by independent particles, moved to HSE06's gap, without excitons, local fields, phonons or spin–orbit coupling", "program": "dft"}, "notes": ["The remaining notes are on the crystal's structure and ground state.", "A partly filled 5f shell has several states in r²SCAN, and a calculation can end in one that is up to 0.1 eV per atom above the lowest, with another gap and another ranking of the magnetic orders.", "The ground state's moments on uranium are the spins alone, without the orbital moments that spin–orbit coupling brings. The real moments on uranium, and their order, may be quite different, or they may vanish.", "With spin–orbit coupling a gap in r²SCAN+rVV10 is usually too narrow, so it needn't be nearer the real one than the gap without.", "r²SCAN+rVV10 can choose the wrong magnetic order, or give one to a crystal that really has none."], "caution": "Some of these results are doubtful; see the notes after them.", "structure": {"cell": {"a": 8.769, "c": 25.236}, "sites": [["Rb", "3a", 0, 0, 0], ["Rb", "9e", 0.5, 0, 0], ["Sc", "9d", 0.5, 0, 0.5], ["U", "3b", 0, 0, 0.5], ["Te", "6c", 0, 0, 0.2299], ["Te", "18h", 0.1588, 0.8412, 0.101]], "relaxed_in": "r²SCAN+rVV10", "starting_structure": "a calculated one from the Alexandria database"}, "values": {"refractive_index_at_589_nm": null, "onset_of_direct_absorption_at_1_per_μm_eV": null}, "ground_state": {"method": "r²SCAN+rVV10", "program": "dft", "energy_above_hull_meV_per_atom": 13, "magnetic_order": "ferromagnetic", "kind_of_order_is_decided_in_this_method": false}, "notes_on_the_results": {"notes": ["The unshifted direct gap is under 0.15 eV. The dipoles grow as one over that gap, and a shift doesn't shrink them, so the absorption near the edge can be far too high. So none of the figures in these notes is given as a value.", "Optical spectrum by independent particles, in the DFT code with r²SCAN+rVV10, without excitons, local fields, phonons or spin–orbit coupling. Every transition is moved up by 0.91 eV, which makes the least direct gap 1.05 eV, as in HSE06. That is also its band gap. The calculated cell is nearly 4 copies of a smaller one, whose bands it folds together, so the least direct gap here may be an indirect gap of that smaller cell.", "The transition across r²SCAN+rVV10's least direct gap, at Γ in this cell's folded zone, is weak: its Kane energy 2|p|²/m is 0.22 eV, as a mean over polarisations (0.33 across c and 0.00 along c). Both ends of the gap are degenerate there, and the Kane energy is for one state at one end, summed over those at the other. If their numbers differ, that one state is at the end with fewer. The first one at that point whose mean Kane energy is 1 eV or more lies 0.57 eV higher.", "Averaged over polarisations, absorption reaches 1 per μm (10⁴ cm⁻¹) at 1.05 eV, which is at the band gap of 1.05 eV, and 10 per μm at 1.58 eV. At 589 nm (2.10 eV) it is 3.2 per μm.", "Some polarisation reaches 1 per μm at 1.05 eV, and at 2.36 eV all of them do, a spread of 1.31 eV. By axis, it is first reached at 1.05 eV across c and 2.36 eV along c. In between, the strongest absorption falls back to 1.6 per μm, at 2.30 eV.", "Up to 8 eV, the mean ε₂, smoothed by 0.1 eV, has peaks of 5.4 at 1.7 eV, 8.8 at 3.4 eV, 7.5 at 4.9 eV and 6.9 at 7.2 eV.", "With the ions held, the mean permittivity is 7.77 in the static limit, for a long-wave index of 2.79 and a birefringence of 0.596. At 589 nm the mean refractive index is 2.30 (2.18 across c and 2.54 along c), with a birefringence of 0.361. That photon's energy lies above the direct gap, so the index there is the real part of a complex one, and can change fast with the wavelength. The mean index rises by 0.8846 from 656 to 486 nm, for an Abbe number of 1.5, which doesn't count, since the crystal absorbs at or near those wavelengths.", "Sunlight (AM1.5G) offers 45.7 mA/cm² above the band gap of 1.05 eV, of which a film 500 nm thick on a mirror, with no reflection at its front, absorbs 43.5. With only the radiative loss of a perfect absorber with that gap, the film's efficiency would be 30.3%.", "The shift exceeds the gap that it corrects, so the strength of the absorption near the edge is uncertain. In a magnet one shift for all transitions is crude, and those within an ion's own shell, which colour many such crystals, are missing. With uranium, spin–orbit coupling could lower the edge by anything from almost nothing to about 1.2 eV, and no value from this spectrum is corrected for that. If p, d or f levels of uranium and Te form a band edge, spin–orbit coupling mixes them, which can brighten a weak or forbidden transition, though not one that parity forbids, and can shrink the spread between polarisations. r²SCAN+rVV10 misplaces the f levels of uranium, so the transitions from or to them are unreliable.", "The remaining notes are on the crystal's structure and ground state.", "The magnetic order is undecided, since the lowest states are too close to rank with confidence.", "In r²SCAN+rVV10, a gap as narrow as this crystal's is often half the real one, or less."], "on_the_method": {"known_error": "Our tests don't cover a spectrum that fails its checks."}}, "run_times": {"this_property": ["HSE06 single point with band energies (16 atoms, 16 k-points, bands at 2 k-points, spin-polarised): 6.5 min on 16 vCPUs (Intel Xeon).", "HSE06 single point with band energies (16 atoms, 16 k-points, bands at 2 k-points, spin-polarised): 4.0 min on 32 vCPUs (Intel Xeon).", "PBEsol+U single point, 2 runs (16 atoms, 9 k-points, spin-polarised): 26 s to 1.9 min each on 4 vCPUs (Intel Xeon).", "PBEsol+U search for the lowest filling of the orbitals (16 atoms, 9 k-points, spin-polarised, light settings): 6.3 min on 4 vCPUs (Intel Xeon).", "r²SCAN+rVV10 single point with independent-particle optics, 2 runs (16 atoms, 98 k-points, spin-polarised): 2.1 min (1 k-point for the optics, 49 empty bands) and 42 min (123 empty bands, k·p interpolation between the k-points) on 16 vCPUs (Intel Xeon).", "Together these used 16 vCPU-hours."]}}